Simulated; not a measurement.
{"series": "Responses to fields and strains: Hf0.5Zr0.5O2 with 4 Ti on cation sites, in a cell of 32 formula units, as a (111) film", "what_changes": "the strain", "about": "These values are gathered from the members' own records, and the series may have further members that aren't given here. A pair of members is compared in the methods that have both. The methods disagree on it if two put it in opposite orders, each by more than any stated margin, and it's otherwise too close to tell if one is within that margin. Signs are counted likewise. A percentage is null where the mean size is within the margin. Agreement between methods doesn't show that they're right.", "quantities": [{"quantity": "the polar phase's static permittivity normal to the film", "methods_and_checks": ["DFT, for one domain at 0 K, from structures that the learned potential PET-MAD proposed. Each functional has its own relaxations. Against measurements, the static permittivity of stress-free cells in r²SCAN+rVV10 had errors of −31 to +145% (8 values) in HfO2 and its alloys and −11 to +27% (6 values) in ZrO2 and its alloys."], "members": [{"member": "-2%", "r²SCAN+rVV10": 26.6, "r²SCAN": 27.8, "PBEsol": 28.1, "LDA": 26.0}, {"member": "0%", "r²SCAN+rVV10": 26.7, "r²SCAN": 28.2, "PBEsol": 28.1, "LDA": 26.1}, {"member": "2%", "r²SCAN+rVV10": 36.8, "r²SCAN": 38.0, "PBEsol": 38.9, "LDA": 27.8}], "agreement": {"margin": 0.3, "all methods": {"on_each_member's_sign": {"agree": 3, "disagree": 0}, "on_each_pair's_order": {"agree": 2, "disagree": 0, "too_close_to_tell": 1}}, "r²SCAN against r²SCAN+rVV10": {"on_each_member's_sign": {"agree": 3, "disagree": 0}, "on_each_pair's_order": {"agree": 2, "disagree": 0, "too_close_to_tell": 1}, "mean_difference": 1.3, "mean_absolute_difference_as_percent_of_the_mean_size": 4.3, "mean_absolute_difference_in_changes_between_members_as_percent_of_their_mean_size": 2.9}, "PBEsol against r²SCAN+rVV10": {"on_each_member's_sign": {"agree": 3, "disagree": 0}, "on_each_pair's_order": {"agree": 2, "disagree": 0, "too_close_to_tell": 1}, "mean_difference": 1.67, "mean_absolute_difference_as_percent_of_the_mean_size": 5.5, "mean_absolute_difference_in_changes_between_members_as_percent_of_their_mean_size": 6.9}, "LDA against r²SCAN+rVV10": {"on_each_member's_sign": {"agree": 3, "disagree": 0}, "on_each_pair's_order": {"agree": 2, "disagree": 0, "too_close_to_tell": 1}, "mean_difference": -3.4, "mean_absolute_difference_as_percent_of_the_mean_size": 11.3, "mean_absolute_difference_in_changes_between_members_as_percent_of_their_mean_size": 82.4}}}, {"quantity": "the polar phase's e33, in C/m²", "methods_and_checks": ["DFT, for one domain at 0 K, from structures that the learned potential PET-MAD proposed. Each functional has its own relaxations. Signs are for an axis along the polarisation, as counted from the fluorite structure. This quantity wasn't checked against measurements in HfO2 or ZrO2."], "members": [{"member": "-2%", "r²SCAN+rVV10": -2.06, "r²SCAN": -2.03, "PBEsol": -1.92, "LDA": -2.12}, {"member": "0%", "r²SCAN+rVV10": -2.26, "r²SCAN": -2.27, "PBEsol": -2.08, "LDA": -1.88}, {"member": "2%", "r²SCAN+rVV10": -3.68, "r²SCAN": -3.56, "PBEsol": -3.7, "LDA": -2.42}], "agreement": {"margin": 0.015, "all methods": {"on_each_member's_sign": {"agree": 3, "disagree": 0}, "on_each_pair's_order": {"agree": 2, "disagree": 1}}, "r²SCAN against r²SCAN+rVV10": {"on_each_member's_sign": {"agree": 3, "disagree": 0}, "on_each_pair's_order": {"agree": 3, "disagree": 0}, "mean_difference": 0.0467, "mean_absolute_difference_as_percent_of_the_mean_size": 2.0, "mean_absolute_difference_in_changes_between_members_as_percent_of_their_mean_size": 8.0}, "PBEsol against r²SCAN+rVV10": {"on_each_member's_sign": {"agree": 3, "disagree": 0}, "on_each_pair's_order": {"agree": 3, "disagree": 0}, "mean_difference": 0.1, "mean_absolute_difference_as_percent_of_the_mean_size": 4.2, "mean_absolute_difference_in_changes_between_members_as_percent_of_their_mean_size": 12.3}, "LDA against r²SCAN+rVV10": {"on_each_member's_sign": {"agree": 3, "disagree": 0}, "on_each_pair's_order": {"agree": 2, "disagree": 1}, "mean_difference": 0.527, "mean_absolute_difference_as_percent_of_the_mean_size": 21.3, "mean_absolute_difference_in_changes_between_members_as_percent_of_their_mean_size": 81.5}}}, {"quantity": "the polar phase's d33 with its plane clamped, in pm/V", "methods_and_checks": ["DFT, for one domain at 0 K, from structures that the learned potential PET-MAD proposed. Each functional has its own relaxations. Signs are for an axis along the polarisation, as counted from the fluorite structure. This quantity wasn't checked against measurements in HfO2 or ZrO2."], "members": [{"member": "-2%", "r²SCAN+rVV10": -3.41, "r²SCAN": -4.58, "PBEsol": -3.18, "LDA": -2.51}, {"member": "0%", "r²SCAN+rVV10": -3.86, "r²SCAN": -5.2, "PBEsol": -3.52, "LDA": -2.14}, {"member": "2%", "r²SCAN+rVV10": -4.52, "r²SCAN": -4.56, "PBEsol": -4.49, "LDA": -1.77}], "agreement": {"margin": 0.05, "all methods": {"on_each_member's_sign": {"agree": 3, "disagree": 0}, "on_each_pair's_order": {"agree": 0, "disagree": 3}}, "r²SCAN against r²SCAN+rVV10": {"on_each_member's_sign": {"agree": 3, "disagree": 0}, "on_each_pair's_order": {"agree": 1, "disagree": 1, "too_close_to_tell": 1}, "mean_difference": -0.85, "mean_absolute_difference_as_percent_of_the_mean_size": 21.6, "mean_absolute_difference_in_changes_between_members_as_percent_of_their_mean_size": 117.1}, "PBEsol against r²SCAN+rVV10": {"on_each_member's_sign": {"agree": 3, "disagree": 0}, "on_each_pair's_order": {"agree": 3, "disagree": 0}, "mean_difference": 0.2, "mean_absolute_difference_as_percent_of_the_mean_size": 5.1, "mean_absolute_difference_in_changes_between_members_as_percent_of_their_mean_size": 27.9}, "LDA against r²SCAN+rVV10": {"on_each_member's_sign": {"agree": 3, "disagree": 0}, "on_each_pair's_order": {"agree": 0, "disagree": 3}, "mean_difference": 1.79, "mean_absolute_difference_as_percent_of_the_mean_size": 45.5, "mean_absolute_difference_in_changes_between_members_as_percent_of_their_mean_size": 166.7}}}, {"quantity": "the tetragonal phase's static permittivity normal to the film, with its fourfold axis at about 55° to the film's normal", "methods_and_checks": ["DFT, for one domain at 0 K, from structures that the learned potential PET-MAD proposed. Each functional has its own relaxations. Against measurements, the static permittivity of stress-free cells in r²SCAN+rVV10 had errors of −31 to +145% (8 values) in HfO2 and its alloys and −11 to +27% (6 values) in ZrO2 and its alloys."], "members": [{"member": "-2%", "note": "In every method the tetragonal cell has distorted with the cell's own period, and only 46 to 50% of the Hf and Zr that could have eight bonds keep them. That can halve its permittivity. The tetragonal phase's ions don't respond linearly to fields of ±1 MV/cm in r²SCAN+rVV10, so its linear values may hold only for much smaller ones.", "r²SCAN+rVV10": 52.9, "r²SCAN": 43.9, "PBEsol": 46.5, "LDA": 31.7}, {"member": "0%", "note": "In every method the tetragonal cell has distorted with the cell's own period, and only 50 to 57% of the Hf and Zr that could have eight bonds keep them. That can halve its permittivity.", "r²SCAN+rVV10": 63.4, "PBEsol": 97.9, "LDA": 83.9}, {"member": "2%", "note": "In every method the tetragonal cell has distorted with the cell's own period, and only 21 to 32% of the Hf and Zr that could have eight bonds keep them. That can halve its permittivity. The tetragonal phase's ions don't respond linearly to fields of ±1 MV/cm in r²SCAN+rVV10, so its linear values may hold only for much smaller ones.", "r²SCAN+rVV10": 37.3, "r²SCAN": 33.4, "PBEsol": 36.4, "LDA": 33.2}], "agreement": {"margin": 0.6, "all methods": {"on_each_member's_sign": {"agree": 3, "disagree": 0}, "on_each_pair's_order": {"agree": 2, "disagree": 1}}, "PBEsol against r²SCAN+rVV10": {"on_each_member's_sign": {"agree": 3, "disagree": 0}, "on_each_pair's_order": {"agree": 3, "disagree": 0}, "mean_difference": 9.07, "mean_absolute_difference_as_percent_of_the_mean_size": 27.2, "mean_absolute_difference_in_changes_between_members_as_percent_of_their_mean_size": 156.7}, "LDA against r²SCAN+rVV10": {"on_each_member's_sign": {"agree": 3, "disagree": 0}, "on_each_pair's_order": {"agree": 2, "disagree": 1}, "mean_difference": -1.6, "mean_absolute_difference_as_percent_of_the_mean_size": 29.8, "mean_absolute_difference_in_changes_between_members_as_percent_of_their_mean_size": 159.8}, "r²SCAN against r²SCAN+rVV10": {"on_each_member's_sign": {"agree": 2, "disagree": 0}, "on_each_pair's_order": {"agree": 1, "disagree": 0}, "mean_difference": -6.45, "mean_absolute_difference_as_percent_of_the_mean_size": 14.3, "mean_absolute_difference_in_changes_between_members_as_percent_of_their_mean_size": 32.7}}}, {"quantity": "the monoclinic phase's static permittivity normal to the film, with its long axis (when stress-free) at about 55° to the film's normal, its twofold axis at about 55° to the film's normal and the normal within its acute angle", "methods_and_checks": ["DFT, for one domain at 0 K, from structures that the learned potential PET-MAD proposed. Each functional has its own relaxations. Against measurements, the static permittivity of stress-free cells in r²SCAN+rVV10 had errors of −31 to +145% (8 values) in HfO2 and its alloys and −11 to +27% (6 values) in ZrO2 and its alloys."], "members": [{"member": "-2%", "note": "In every method the monoclinic cell lies 30 to 35% of the way from the pure phase to the tetragonal phase, so its permittivity can be far from an undistorted one's.", "r²SCAN+rVV10": 24.8, "r²SCAN": 24.7, "PBEsol": 39.9, "LDA": 24.7}, {"member": "0%", "note": "In r²SCAN+rVV10, r²SCAN and PBEsol the monoclinic cell lies 25 to 28% of the way from the pure phase to the polar phase, so its permittivity can be far from an undistorted one's.", "r²SCAN+rVV10": 25.4, "r²SCAN": 26.0, "PBEsol": 26.5, "LDA": 25.5}], "agreement": {"margin": 0.3, "all methods": {"on_each_member's_sign": {"agree": 2, "disagree": 0}, "on_each_pair's_order": {"agree": 0, "disagree": 1}}, "r²SCAN against r²SCAN+rVV10": {"on_each_member's_sign": {"agree": 2, "disagree": 0}, "on_each_pair's_order": {"agree": 1, "disagree": 0}, "mean_difference": 0.25, "mean_absolute_difference_as_percent_of_the_mean_size": 1.4, "mean_absolute_difference_in_changes_between_members_as_percent_of_their_mean_size": 116.7}, "PBEsol against r²SCAN+rVV10": {"on_each_member's_sign": {"agree": 2, "disagree": 0}, "on_each_pair's_order": {"agree": 0, "disagree": 1}, "mean_difference": 8.1, "mean_absolute_difference_as_percent_of_the_mean_size": 32.3, "mean_absolute_difference_in_changes_between_members_as_percent_of_their_mean_size": 2333.3}, "LDA against r²SCAN+rVV10": {"on_each_member's_sign": {"agree": 2, "disagree": 0}, "on_each_pair's_order": {"agree": 1, "disagree": 0}, "mean_difference": 0.0, "mean_absolute_difference_as_percent_of_the_mean_size": 0.4, "mean_absolute_difference_in_changes_between_members_as_percent_of_their_mean_size": 33.3}}}]}